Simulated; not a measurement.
{"fragment": "SiO", "formula": "SiO", "face": "Rh(211)", "about": "Part of a survey of atoms and small clusters of C, B, Si and P, some with N or O, which a precursor or co-reactant might leave in the thermal atomic layer deposition of Rh on itself. The slab was cut from the crystal at rev-vdW-DF2's lattice (a = 3.811 Å), and is 8.4 Å thick, with its lowest 50% of atoms held. It has (111) terraces three atoms wide, between (100) steps. In rev-vdW-DF2's tests of this slab with Cl, CO and an adatom, a finer k-mesh than the energies' moved an energy of adsorption by up to 0.02 eV (1.3%), a wider cell (where the site was the same) by 0.006 eV (0.4%), and more held layers by 0.03 eV (1.7%), where the percentages are of those energies' mean size. The clean slab has no moment in rev-vdW-DF2, but r²SCAN+rVV10 has a magnetic state that is 2 meV an atom lower, which isn't used.", "method": "Plane-wave PAW DFT. rev-vdW-DF2 made the structures and vibrations, from starts that learned potentials proposed, and r²SCAN+rVV10, optB88-vdW and RPBE are single points on those structures. optB88-vdW is close kin to rev-vdW-DF2, so their agreement shows little, and RPBE has no dispersion, so it binds large fragments too weakly. A star marks what is adsorbed. Each fragment is alone in its cell on a clean face, where a film that grows is crowded and rough. Energies are electronic, with no zero-point energy unless they say so. The slab is Rh72, with its lowest 36 atoms held, in a cell of 1.07 nm² by 22.5 Å, with a dipole correction. Its k-mesh is 2×2 shifted for structures and 3×3 for energies, which are extrapolated from a Gaussian smearing of 0.2 eV. Each energy had a search for lower electronic states. rev-vdW-DF2's also tested for a magnet, and the other methods have spin only where it found one. Free molecules and solids were relaxed in rev-vdW-DF2 too, in cells and meshes of their own, and each method has one cutoff for them and the slab. Atoms count as bonded within 1.22 times the sum of their covalent radii plus 0.1 Å, and hollows of different stacking aren't told apart. Wavenumbers are with the slab held still, so by the reduced mass the stretch of a bond to one of its atoms is too low, by up to about half where that atom is much the lighter.", "search": "The learned potential PET-MAD relaxed 40 starts, which were made by docking it at random sites. It then tried 16 changes to the lowest. Another learned potential relaxed 48 more starts. DFT relaxed 3 of the proposed structures.", "known_errors": ["Against 9 binding energies of H, O and small molecules on Ru, Rh and Ir, derived from measurements, the mean absolute error was 0.33 eV (29% of the mean size) in rev-vdW-DF2, 0.49 (43%) in r²SCAN+rVV10, 0.33 (29%) in optB88-vdW and 0.29 (25%) in RPBE. In rev-vdW-DF2, all of them were too strong. RPBE's error is mostly that of NH₃ and two alkanes, which it binds too weakly or not at all. In rev-vdW-DF2, 7 differences between them of over 0.2 eV (0.61 on average) were 25% off, and 100% had the right sign. So rev-vdW-DF2 missed our pass mark (0.2 eV and 25%, with differences under 50% off and 85% right in sign). Trends between faces are barely tested. No measured case had a halogen, a precursor or a large ligand, or was on Mo or a compound.", "No measured case had B, Si, P, a bare cluster or a C–C scission, and the error in an energy of formation grows with each atom.", "A random 75 early fragments were searched again, about three times as hard and from another seed. In rev-vdW-DF2 that found a state over 0.1 eV lower (3% of a mean formation energy) in 6 of them, by at most 0.8 eV. The larger ones among them had had about 50 to 65 starts on PET-MAD, where later ones have 112."], "adsorption_energy_eV": {"reaction": "SiO(g) → SiO*", "rev-vdW-DF2": -3.93, "r²SCAN+rVV10": -4.61, "optB88-vdW": -3.77, "RPBE": -3.28, "range": "1.33 eV, 34% of their mean size (0.84 eV without RPBE)", "signs": "agree"}, "formation_energy_eV": {"reaction": "H2O(g) + SiH4(g) → SiO* + 3 H2(g)", "rev-vdW-DF2": -2.63, "r²SCAN+rVV10": -2.86, "optB88-vdW": -2.55, "RPBE": -1.92, "range": "0.94 eV, 38% of their mean size (0.31 eV without RPBE)", "signs": "agree"}, "desorption": {"about": "Whole, by detailed balance with an ideal gas, assuming that every collision sticks with no barrier, on 15 sites a nm². It may react sooner. The adsorbate's atoms vibrate harmonically on a rigid slab, with imaginary modes and those under 50 cm⁻¹ raised to that, which understates the entropy of what is loosely bound.", "°C": [200, 300, 400], "rev-vdW-DF2_zero_point_change_on_adsorbing_eV": 0.05, "free_energy_of_adsorption_at_10_Pa_eV": {"rev-vdW-DF2": [-2.69, -2.44, -2.19], "r²SCAN+rVV10": [-3.37, -3.12, -2.87], "optB88-vdW": [-2.53, -2.28, -2.03], "RPBE": [-2.03, -1.78, -1.54]}, "log10_rate_constant_per_s": {"rev-vdW-DF2": [-24.6, -17.4, -12.4], "r²SCAN+rVV10": [-31.8, -23.4, -17.5], "optB88-vdW": [-22.9, -16.0, -11.2], "RPBE": [-17.6, -11.6, -7.5], "range": [14.2, 11.8, 10.0], "range_without_RPBE": [8.9, 7.4, 6.3]}}, "in_rev-vdW-DF2": {"bonded": "O to 1 Rh; Si to 5 Rh", "bonds_to_the_slab_Å": {"O1–Rh(s)": [2.15], "Si2–Rh(s)": [2.42, 2.42, 2.42, 2.42, 2.73]}, "own_bonds_Å": {"O1–Si2": 1.62}, "bader_charge_e": 0.24, "bader_charges_e": {"O1": -1.28, "Si2": 1.52}, "work_function_eV": {"clean": 5.15, "with_it": 5.42}, "d_band_centre_of_the_bonded_atoms_when_clean_eV": -1.76, "largest_move_of_a_slab_atom_Å": 0.13, "wavenumbers_cm-1": "147 227 227 267 299 889", "poses_and_their_eV_above_it_on_the_structures_mesh": [["O to 1 Rh; Si to 5 Rh", 0.0], ["O to 2 Rh; Si to 5 Rh", 0.03], ["O to 1 Rh; Si to 4 Rh", 0.32]], "structure_Å": "O1 0.00 0.00 1.28; Si2 -0.91 -1.11 0.54; Rh(s) 0.66 0.81 -0.59; Rh(s) -1.79 -0.01 -1.43; Rh(s) 0.35 -1.76 -1.43; Rh(s) -3.18 -1.75 0.04; Rh(s) -1.08 -3.47 0.04"}, "run_times": ["a search for a fragment's poses with the learned potential PET-MAD (74 atoms): 169 s on 16 vCPUs (AMD EPYC).", "relaxations with a learned potential, and not DFT (74 atoms): 6 s on one shared H100.", "rev-vdW-DF2 relaxation of a slab, 4 runs (72 to 74 atoms): 34 to 60 s each on 16 vCPUs (AMD EPYC).", "rev-vdW-DF2 single point on a slab, with a search for lower electronic states, 4 runs (72 to 74 atoms): 15 to 422 s each on 16 vCPUs (AMD EPYC, Intel Xeon).", "r²SCAN+rVV10 single point on a slab, with a search for lower electronic states, 2 runs (72 to 74 atoms): 139 to 140 s each on 16 vCPUs (AMD EPYC).", "optB88-vdW single point on a slab, with a search for lower electronic states, 2 runs (72 to 74 atoms): 33 to 41 s each on 16 vCPUs (AMD EPYC).", "RPBE single point on a slab, with a search for lower electronic states, 2 runs (72 to 74 atoms): 38 to 72 s each on 16 vCPUs (AMD EPYC, Intel Xeon).", "rev-vdW-DF2 force constants of an adsorbate by finite differences in the DFT code (74 atoms): 173 s on 16 vCPUs (AMD EPYC)."]}